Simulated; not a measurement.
{"formula": "HgGeAsBr", "space_group": "P3m1", "property": "refractive index and optical absorption", "method": {"name": "r²SCAN+rVV10 by independent particles, moved to HSE06's gap, without excitons, local fields, phonons or spin–orbit coupling", "program": "dft", "known_error": "In our tests on 54 crystals with direct gaps over 1.2 eV, it missed the refractive index measured below the gap by 3% on average, while Abbe numbers were about a quarter too high, and absorption near the edge was often only half the measured."}, "notes": ["Local fields would lower the index and the absorption most for light polarised perpendicular to its layers. In our tests on four layered semiconductors, that index less the one within the layers was 0.2 to 0.6 too high, so a large birefringence may be half the real one, and a small one many times too small or of the wrong sign. If p, d or f levels of Hg form a band edge, spin–orbit coupling mixes them, which can shrink the spread between polarisations.", "The onsets share the error of HSE06's gap. In our tests on 150 semiconductors to which it gave 1 to 4 eV, HSE06 missed the measured gap by 0.3 eV on average, and was up to about 1 eV too narrow in ionic ones.", "Coordinates of k are in the reciprocal axes of the conventional cell.", "The remaining notes are on the crystal's structure and ground state.", "The gap in r²SCAN+rVV10 is typically 20 to 30% too narrow, by our tests."], "caution": "Some of these results are doubtful; see the notes after them.", "structure": {"cell": {"a": 3.808, "c": 8.531}, "sites": [["Hg", "1a", 0, 0, 0], ["Ge", "1a", 0, 0, 0.2944], ["As", "1b", "1/3", "2/3", 0.4234], ["Br", "1c", "2/3", "1/3", 0.7927]], "relaxed_in": "r²SCAN+rVV10", "starting_structure": "a calculated one from the Alexandria database"}, "values": {"refractive_index_at_long_wavelengths": 2.96, "electronic_permittivity": 8.73, "refractive_index_at_589_nm": 3.57, "refractive_index_at_589_nm_by_polarisation": {"across c": 3.48, "along c": 3.73}, "birefringence_at_long_wavelengths": 0.075, "birefringence_at_589_nm": 0.244, "abbe_number": null, "onset_of_direct_absorption_at_1_per_μm_eV": 2.07, "onset_above_band_gap_eV": 0.29, "onset_of_direct_absorption_at_10_per_μm_eV": 2.39, "direct_absorption_at_589_nm_per_μm": 1.2, "efficiency_of_an_ideal_solar_cell_0.5_μm_thick_by_direct_absorption_percent": 16.9}, "ground_state": {"method": "r²SCAN+rVV10", "program": "dft", "energy_above_hull_meV_per_atom": 64, "magnetic_order": "none"}, "notes_on_the_results": {"notes": ["Every transition is moved up by 0.35 eV, which makes the least direct gap 2.05 eV, as in HSE06. The band gap in HSE06 is 1.78 eV, and without phonons nothing is absorbed between the two.", "The transition across r²SCAN+rVV10's least direct gap, at a point near k = (0.01, 0.01, 0.5), is allowed: its Kane energy 2|p|²/m is 3.27 eV, as a mean over polarisations (1.7 across c and 6.5 along c).", "Some polarisation reaches 1 per μm at 2.05 eV, and at 2.18 eV all of them do, a spread of 0.14 eV. By axis, it is first reached at 2.18 eV across c and 2.05 eV along c.", "Up to 9 eV, the mean ε₂, smoothed by 0.1 eV, has peaks of 11 at 3.5 eV and 15 at 4.7 eV.", "Light of 589 nm lies above the direct gap, so the index there is the real part of a complex one, which we haven't tested and which can change fast with the wavelength. The mean index rises by 0.6109 from 656 to 486 nm, for an Abbe number of 4.2, which doesn't count, since the crystal absorbs at or near those wavelengths.", "Sunlight (AM1.5G) offers 20.1 mA/cm² above the band gap of 1.78 eV, of which a film 500 nm thick on a mirror, with no reflection at its front, absorbs 12.5 by direct transitions. With only the radiative loss of a perfect absorber with that gap, a film's efficiency would be 16.9%.", "Spin–orbit coupling, which is left out, narrows the least direct gap by 0.11 eV, and may move the onsets by as much."]}, "run_times": {"this_property": ["HSE06 single point with band energies (4 atoms, 196 k-points, bands at 6 k-points): 28 s on 16 vCPUs (Intel Xeon).", "r²SCAN+rVV10 single point with independent-particle optics (4 atoms, 243 k-points, 48 bands, k·p interpolation between the k-points): 20 s on 4 vCPUs (Intel Xeon).", "r²SCAN+rVV10 single point with independent-particle optics (4 atoms, 243 k-points, 1 k-point for the optics, 8 empty bands): 12 s on 4 vCPUs (Intel Xeon).", "Together these used 9.6 vCPU-minutes."]}}